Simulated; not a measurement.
{"formula": "CsNdS2", "space_group": "R-3m", "property": "infrared spectrum", "method": {"name": "r²SCAN+rVV10, from the harmonic vibrations at Γ and the Born charges, with the response to a field in r²SCAN", "program": "our DFT code", "known_error": "In our tests of r²SCAN on 200 measured infrared and Raman lines of 41 crystals, half of the frequencies were within 1.6% and nine in ten within 7%, soft ones worst, but no intensity was compared with a measurement; none of those tests used our PAW files with 4f in the core."}, "notes": ["By symmetry, the optical modes are A1g + Eg, seen in Raman spectra alone; and 2A2u + 2Eu, seen in infrared spectra alone.", "Only a few kinds of bond are examined in naming a mode's motion, so it may also stretch others.", "The lines are at their harmonic, transverse frequencies. Stability away from Γ wasn't calculated. Intensities are areas, averaged over directions and for a mole of the formula as it's written. A relative one has the largest as 100, and is null where symmetry forbids the line. Brackets give the direction of the field that is absorbed. Only the main shares of the kinetic energy are given.", "The remaining notes are on the crystal's structure and ground state.", "Nd is calculated as trivalent, with its 4f electrons held in the core, so their moment and levels are left out. Its PAW file is pslibrary's, regenerated with an added f projector that was set by agreement with VASP.", "The gap in r²SCAN+rVV10 is usually too narrow, but the 4f levels that are left out, above all Pr's and Tb's, can really lie inside a wide gap, and make the real one narrower still."], "values": {"infrared_active_lines": 4, "strongest_line_cm-1": 165, "its_intensity_km_per_mol": 1230, "total_intensity_km_per_mol": 1564, "highest_polar_longitudinal_frequency_cm-1": 282, "lines": [{"frequency_cm-1": 59, "symmetry": "Eu (⊥ c)", "relative_intensity": 0, "raman_active": false, "kinetic_energy": "Cs 60%, Nd 34%"}, {"frequency_cm-1": 105, "symmetry": "A2u (∥ c)", "relative_intensity": 5, "raman_active": false, "kinetic_energy": "Cs 61%, Nd 24%"}, {"frequency_cm-1": 165, "symmetry": "Eu (⊥ c)", "relative_intensity": 100, "raman_active": false, "kinetic_energy": "S 76%, Nd 23%", "motion": "stretches Nd–S"}, {"frequency_cm-1": 206, "symmetry": "Eg", "relative_intensity": null, "raman_active": true, "kinetic_energy": "S 100%", "motion": "stretches Nd–S"}, {"frequency_cm-1": 225, "symmetry": "A2u (∥ c)", "relative_intensity": 22, "raman_active": false, "kinetic_energy": "S 66%, Nd 33%", "motion": "stretches Nd–S"}, {"frequency_cm-1": 264, "symmetry": "A1g", "relative_intensity": null, "raman_active": true, "kinetic_energy": "S 100%"}]}, "structure": {"cell": {"a": 4.206, "c": 24.178}, "sites": [["Cs", "3a", 0, 0, 0], ["Nd", "3b", 0, 0, 0.5], ["S", "6c", 0, 0, 0.2296]], "relaxed_in": "r²SCAN+rVV10", "starting_structure": "a calculated one from the Materials Project"}, "ground_state": {"method": "r²SCAN+rVV10", "program": "our DFT code", "energy_above_hull_meV_per_atom": 0, "magnetic_order_without_4f_moments": "none"}, "notes_on_the_results": {"notes": ["The Born charges, as means over directions and each element's atoms, are 1.42 for Cs, 3.70 for Nd and −2.56 for S. A line's dipole needn't follow from the mean Born charges, since their principal values run from 1.09 to 2.07 for Cs and from 2.15 to 4.47 for Nd."]}, "run_times": {"this_property": ["Our DFT code, r²SCAN+rVV10 finite-difference Γ-point phonons with their ground state (4 atoms, 196 k-points): 87 s on 16 vCPUs (AMD EPYC).", "Our DFT code, r²SCAN DFPT permittivity and Born charges with their ground state (4 atoms, 196 k-points, 256-point k-mesh for the field's response in a reduced basis, 672-point k-mesh for the sum of the electric susceptibility): 2.0 min on 4 vCPUs (AMD EPYC).", "Together these used 31 vCPU-minutes."]}}